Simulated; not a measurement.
{"formula": "Co2Se", "space_group": "Cmcm", "property": "relaxed structure and formation energy", "method": {"name": "r²SCAN+rVV10", "program": "dft", "known_error": "On layered crystals in our tests, it missed measured formation enthalpies by 0.08 eV per atom and volumes by 1.9% on average. Its competing phases and elements may have used any of our builds. Put on one zero, their energies agreed within 0.13 meV per atom in nine of ten, but about one magnetic run in fifty ended in another state."}, "notes": ["A learned potential took the relaxation's first steps, and DFT finished it. No distortion of lower symmetry was looked for, except any that an order of spins or orbitals brings, so the crystal may be unstable against one.", "The hull is built from a list of measured and predicted phases of these elements, in the same method. Most of those were relaxed by a learned potential and then loosely by DFT, which in a few left the potential's cell as it was.", "In our tests the cohesive energies of 22 transition metals missed by 0.4 eV per atom on average, and a compound carries its elements' errors in proportion.", "The states at the Fermi level are averaged over about 0.1 eV.", "A label such as Co1 counts that element's sites, in the structure's order.", "Our list of phases has no other structure of this formula, so none was compared.", "r²SCAN+rVV10 can give a metal moments that are too large, or that the real one lacks, and can choose the wrong order.", "r²SCAN puts the magnetic metals Cr, Fe and Co too low in energy beside many of their compounds, so this crystal's energy above the hull may be too high."], "caution": "Some of these results are doubtful; see the notes after them.", "structure": {"cell": {"a": 3.574, "b": 14.639, "c": 3.586}, "sites": [["Co", "4c", 0, 0.051, 0.25], ["Co", "4c", 0, 0.4429, 0.25], ["Se", "4c", 0, 0.6612, 0.25]], "relaxed_in": "r²SCAN+rVV10", "before_relaxation": {"source": "a calculated one from the Alexandria database", "space_group": "Cmcm", "cell": {"a": 3.554, "b": 15.693, "c": 3.593}, "sites": [["Co", "4c", 0, 0.051, 0.25], ["Co", "4c", 0, 0.4467, 0.25], ["Se", "4c", 0, 0.6508, 0.25]]}}, "values": {"formation_energy_eV_per_atom": -0.068, "energy_above_hull_meV_per_atom": 134, "cohesive_energy_eV_per_atom": 4.3, "band_gap_eV": 0.0, "states_at_fermi_level_per_eV_per_atom": 0.75, "unenhanced_sommerfeld_coefficient_mJ_per_K2_per_mol_of_atoms": 1.77, "density_g_per_cm3": 6.97, "volume_Å3_per_atom": 15.63, "magnetic_order": "ferromagnetic", "kind_of_order_is_decided_in_this_method": false, "net_moment_μB_per_formula_unit": 3.18, "dimensions_of_bonding": 2, "is_polar": false, "nearest_neighbours_Å": {"Co–Co": 2.33, "Co–Se": 2.35}, "neighbours": {"Co1": "8 Co (2 at 2.33, 2 at 2.39 and 4 at 2.53 Å) and 2 Se at 2.41 Å", "Co2": "2 Se at 2.35 Å and 8 Co (2 at 2.39, 2 at 2.45 and 4 at 2.53 Å)", "Se": "4 Co (2 at 2.35 and 2 at 2.41 Å)"}, "lowest_mixture_of_other_formulas": [{"formula": "Co3Se4", "space_group": "Fd-3m", "share_of_atoms": 0.583, "formation_energy_eV_per_atom": -0.346, "structure_is_from": "the Materials Project"}, {"formula": "Co", "share_of_atoms": 0.417}], "energy_above_that_mixture_meV_per_atom": 134}, "notes_on_the_results": {"notes": ["The strongest bonds, judged by their lengths, form layers, and the shortest contact between those is Se–Se at 3.63 Å.", "The formation energy is relative to ferromagnetic fcc Co (lower in r²SCAN+rVV10 than its usual form) and trigonal Se.", "The magnetic order is undecided, since the lowest states are too close to rank with confidence."]}, "run_times": {"relaxation_and_ground_state": ["The learned potential PET-OMat, first guess at the structure, which DFT may not use (6 atoms): 10 s on 4 vCPUs (AMD EPYC).", "r²SCAN+rVV10 single point, 13 runs (6 atoms): from 8 s (100 k-points, spin-polarised) to 33 s (540 k-points, spin-polarised, light settings) on 4 vCPUs (AMD EPYC), summing to 4.7 min.", "r²SCAN+rVV10 single point, 15 runs (spin-polarised, light settings): from 11 s (12 atoms, 280 k-points) to 33 s (12 atoms, 270 k-points) on 16 vCPUs (AMD EPYC), summing to 4.2 min.", "r²SCAN+rVV10 relaxation, 13 runs: from 11 s (6 atoms, 432 k-points, 8 steps) to 56 s (12 atoms, 594 k-points, spin-polarised, 2 steps) on 16 vCPUs (AMD EPYC), summing to 7.8 min.", "r²SCAN+rVV10 single point (6 atoms, 540 k-points, spin-polarised, light settings): 1.9 min on 16 vCPUs (AMD EPYC).", "r²SCAN+rVV10 single point (6 atoms, 540 k-points, spin-polarised, light settings): 88 s on 4 vCPUs (AMD EPYC).", "r²SCAN+rVV10 single point with band energies (6 atoms, 1,188 k-points, bands at 369 k-points, spin-polarised): 15 s on 16 vCPUs (AMD EPYC).", "Together these used 4.2 vCPU-hours."]}}